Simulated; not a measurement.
{"property": "capture of carriers at a defect's level", "host": "4H-SiC", "formula": "SiC", "space_group": "P6_3mc", "defect": "Mg on a site of Si next to an interstitial C", "symbol": "Mg_Si–C_i", "level": "(+1/0)", "lies_on": "the quasi-cubic site of Si", "method": "Every value is calculated by DFT, and not measured, in our plane-wave PAW DFT code. Each is under its method's name: the screened hybrid HSE06; DD-r²SCAN, which is r²SCAN with a share of 1/ε∞ = 0.151 of unscreened exact exchange; the middle-range hybrid HISS; or plain r²SCAN, whose gap is too narrow. The cell has 160 sites, on r²SCAN's lattice, with a shifted 2×2×2 k-mesh and smooth cutoffs centred on 390 eV (HSE06, DD-r²SCAN, HISS and r²SCAN). Each charge's start came from a search of many sites, shapes and spins in r²SCAN and HSE06, on an earlier build. HSE06 relaxed those starts. To find two states that a downhill path joins, one charge's structure is then given the other charge and relaxed. Each method relaxed both states at those spins, and followed each along the line through the minima, with closed shells kept unpolarised. Lower electronic states were searched for at both minima's structures, and not at the other points. The points take a looser SCF tolerance than the default, which moved a test's energy by under 0.2 meV. Where the carrier leaves its orbital on the defect, the difference of the two curves is extended as a straight line. Levels have Kumagai and Oba's correction (Phys. Rev. B 89, 195205), and count from that method's own band edges. The ions beyond the cell are added, as a second vibration that a point charge displaces, to the relaxation energies, Huang–Rhys factors, light, barriers and cross-sections. Cross-sections follow Alkauskas, Yan and Van de Walle (Phys. Rev. B 90, 075202), on each method's anharmonic curves. All take HSE06's electron–phonon coupling with the bands within 26 meV of the edge, uncorrected for the cell's charge, and a point charge's Sommerfeld factor at HSE06's harmonic mean mass. That analysis is by our own code. There is no spin–orbit coupling, dispersion term, vibrational entropy or narrowing of the gap by vibrations.", "lab_check": {"result": "This kind missed most of the marks that were set before it was compared with measurements. Only its levels passed. The figures are HSE06's, mostly for Si, Ge and GaN, and no gate oxide or silicon nitride was checked.", "levels": "Passed in HSE06 and DD-r²SCAN, and missed in the other two. 55 of 57 were found, and missed by 0.13 eV on average (10% of the gap), and by up to 0.67. DD-r²SCAN's missed by 0.13, HISS's by 0.18 and r²SCAN's by 0.28. Differences within a host missed by 0.14 eV, which is 90% of their mean size, though those over 0.2 eV had the right sign in 93% of pairs. The only three in oxides (Ga₂O₃ and ZnO) were all about 0.4 eV too shallow (34 to 71% of their depth). HSE06's gaps of GaN and AlN are 8% too narrow, and the other hybrids' 5 to 16% too wide. Oxides' gaps may be further off.", "relaxation_energies": "Missed. 20 were too large by 0.17 eV on average (53% of the measured mean), as an offset and not a factor, and the other hybrids' were larger still. In GaN about 0.07 eV of that comes from how the measured ones are defined. Changes within a host were good to 28%, and those over 0.1 eV had the right sign in 96% of pairs. Ten phonon energies were 37% too low, largely as they leave out the ions beyond the cell.", "light": "Missed. All 16 energies were too low, by 0.45 eV on average (17%; DD-r²SCAN's missed by 12% and HISS's by 11%) and by up to 1.3 in ZnO, though changes over 0.2 eV within a host all had the right sign. Ten widths in GaN were within 11% on average, but their order was unreliable.", "cross_sections": "Missed badly. 30 of 44 got a value. The 16 that release under three times their relaxation energy were off by a median factor of 10, and by up to 10⁵. The other 14 were off by a median factor of about 6,000, and by up to 10¹⁰ or more, nearly all too low, as were all 7 at attractive centres.", "barriers": "Missed. The cross-sections' own had a value for only 11, which missed by 0.02 eV on average, or as much as their size. Of the 16 classical barriers on the curves, 8 were under 0.1 eV, and the rest were 0.12 to 2.3 eV. So a high barrier or a small cross-section here doesn't show that the real capture is slow."}, "known_error": "A random sample, of 69 levels of 25 defects, was repeated in HSE06 in a cell about twice as large, at one k-point. In gaps over 2 eV the levels moved by 0.3% of the gap on average, the relaxation energies by 1.5% of their mean and the barriers by 5% of theirs. In narrower gaps those were 1.3%, 7% and 27%, the last mostly in a few cases. Cross-sections typically moved under twofold, but at worst by over 10⁵ (in Ge). By the later, fuller set of those repeats, about one in nine distances between the minima, and one in seven Huang–Rhys factors, moved by 10% or more. Searching 26 crossings in all coordinates changed their barriers by about 20% of their mean, and lowered 5 by over 0.1 eV. In a small cell, VASP's HSE06 repeated 172 sums of the two relaxation energies to 0.3% of their mean in the wider gaps, and to 0.5% in the narrower. In one more it ended in another electronic state, and was 55% higher. A barrier that rests on an extended curve is rough. Searching 61 defects again, with three times the random moves, found a lower state at 7 of their 183 stable charges (4%).", "definitions": "Q is the mass-weighted distance along the straight line from the higher charge's minimum (x = 0) to the lower's (x = 1). A charge's relaxation energy is its energy at the other's structure above its own minimum. Its phonon energy is from the cell's curvature along Q about that minimum, and its Huang–Rhys factor counts the phonons in its relaxation. A barrier on the curves is the least classical energy at which the two states meet, with the carrier at its band's edge. Tunnelling or a crossing off the line can make a real activation energy far lower, and a repulsive centre's field adds to it. Marcus's is (released − λ)²/4λ, for the mean relaxation energy λ, where the two are within twofold. A capture is inverted if it releases more than the final charge's relaxation energy. Light's energies are vertical ones, between the level and that band's edge. They're given where they lie in the gap and both charges keep the carrier on the defect, and don't show that it glows. A width is at half height, for a Gaussian. It takes one vibration along the line for all those in the cell, and so is narrower than they would give wherever soft and stiff ones both take part. A cross-section is for direct capture by many phonons alone, into one final structure, and is the coefficient over √(3kT/m), with the density-of-states mass. It leaves out capture through excited or hydrogen-like states, other vibrations, Auger capture and light, so a real one can be far larger. The carrier is taken to be in its band, though many oxides trap holes by themselves. A host's atom between the sites, with an empty site beside it, has sometimes just swung aside by about 1 Å, with its bonds whole. A small v is a vacancy.", "notes_with_values_in_HSE06_unless_they_name_another_method": ["Some of these results are doubtful; see the notes after them."], "band_gap_eV": {"HSE06": 3.14, "DD-r²SCAN": 3.5, "HISS": 3.68, "r²SCAN": 2.61}, "level_above_valence_band_eV": {"HSE06": 1.16, "DD-r²SCAN": 1.32, "HISS": 1.5, "r²SCAN": 0.78}, "distance_between_the_minima_u½Å": {"HSE06": 1.49, "DD-r²SCAN": 1.55, "HISS": 1.51, "r²SCAN": 1.57}, "longest_move_of_an_atom_Å": {"HSE06": 0.21, "DD-r²SCAN": 0.22, "HISS": 0.21, "r²SCAN": 0.22}, "part_of_each_relaxation_energy_from_ions_beyond_the_cell_eV": 0.09, "states": [{"charge": 1, "net_spin_μB": 1, "structure_in_HSE06": "One Mg lies between the sites, with 5 C at 1.89 to 2.11 Å and 3 Si at 2.32 to 2.54 Å. One C lies 0.89 Å from a 4-fold site of Si, with 3 C at 1.52 to 1.66 Å and 1 Mg at 1.90 Å. Those two atoms are 1.90 Å apart.", "relaxation_energy_eV": {"HSE06": 0.75, "DD-r²SCAN": 0.82, "HISS": 0.84, "r²SCAN": 0.74}, "phonon_energy_meV": {"HSE06": 50, "DD-r²SCAN": 50, "HISS": 52, "r²SCAN": 48}, "Huang_Rhys_factor": {"HSE06": 14.0, "DD-r²SCAN": 15.0, "HISS": 15.0, "r²SCAN": 14.0}}, {"charge": 0, "net_spin_μB": 0, "structure_in_HSE06": "One C lies between the sites, with 3 C at 1.61 to 1.75 Å, 1 Mg at 1.93 Å and 1 Si at 2.20 Å. Those two atoms are 1.93 Å apart.", "relaxation_energy_eV": {"HSE06": 0.65, "DD-r²SCAN": 0.7, "HISS": 0.7, "r²SCAN": 0.67}, "phonon_energy_meV": {"HSE06": 50, "DD-r²SCAN": 51, "HISS": 52, "r²SCAN": 50}, "Huang_Rhys_factor": {"HSE06": 12.0, "DD-r²SCAN": 13.0, "HISS": 12.0, "r²SCAN": 12.0}}], "electron_capture": {"reaction": "Mg_Si–C_i(+1) + e⁻ → Mg_Si–C_i(0)", "centre": "attractive", "energy_released_eV": {"HSE06": 1.99, "DD-r²SCAN": 2.18, "HISS": 2.18, "r²SCAN": 1.82}, "Marcus's_barrier_eV": {"HSE06": 0.59, "DD-r²SCAN": 0.66, "HISS": 0.64, "r²SCAN": 0.44}, "emitted_light_eV": {"HSE06": 1.34, "DD-r²SCAN": 1.48, "HISS": 1.47, "r²SCAN": 1.15}, "its_width_at_0_K_eV": {"HSE06": 0.41, "DD-r²SCAN": 0.42, "HISS": 0.42, "r²SCAN": 0.41}, "absorbed_light_that_frees_the_carrier_eV": {"HSE06": 2.73, "DD-r²SCAN": 3.0, "HISS": 3.02, "r²SCAN": 2.57}, "doubts_on_the_cross_section": "In HSE06 the capture releases over three times its relaxation energy, where one vibration gives far too little, and other routes usually take over. An attractive centre often captures much faster through its hydrogen-like states.", "direct_multiphonon_cross_section_at_300_K_cm²": {"HSE06": 5.6e-21, "DD-r²SCAN": 4.3e-22, "HISS": 6.1e-22, "r²SCAN": 1.6e-19}, "its_range_among_the_hybrids_in_decades": 1.1, "in_HSE06": {"coupling_eV_per_u½Å": 0.033, "coupling_taken_at": "Mg_Si–C_i(0)", "Sommerfeld_factor_at_300_K": 9.5, "coefficient_at_300_K_cm³_per_s": 1.1e-13, "cross_section_cm²": {"150 K": 5e-21, "450 K": 1.1e-20}, "its_activation_energy_near_300_K_eV": 0.03}}, "hole_capture": {"reaction": "Mg_Si–C_i(0) + h⁺ → Mg_Si–C_i(+1)", "centre": "neutral", "energy_released_eV": {"HSE06": 1.16, "DD-r²SCAN": 1.32, "HISS": 1.5, "r²SCAN": 0.78}, "barrier_rests_on_an_extended_curve_in": "HSE06, DD-r²SCAN and r²SCAN", "barrier_on_the_curves_eV": {"HSE06": 0.06, "DD-r²SCAN": 0.09, "r²SCAN": 0.0}, "Marcus's_barrier_eV": {"HSE06": 0.08, "DD-r²SCAN": 0.1, "HISS": 0.17, "r²SCAN": 0.0}, "emitted_light_eV": {"HSE06": 0.41, "DD-r²SCAN": 0.51, "HISS": 0.66}, "its_width_at_0_K_eV": {"HISS": 0.53}, "absorbed_light_that_frees_the_carrier_eV": {"HSE06": 1.8, "DD-r²SCAN": 2.03, "HISS": 2.21, "r²SCAN": 1.45}, "direct_multiphonon_cross_section_at_300_K_cm²": {"HSE06": 6.8e-16, "DD-r²SCAN": 4e-16, "HISS": 1.3e-16, "r²SCAN": 2.7e-15}, "its_range_among_the_hybrids_in_decades": 0.7, "in_HSE06": {"coupling_eV_per_u½Å": 0.018, "coupling_taken_at": "Mg_Si–C_i(+1)", "Sommerfeld_factor_at_300_K": 1.0, "coefficient_at_300_K_cm³_per_s": 6.2e-09, "cross_section_cm²": {"150 K": 7.9e-16, "450 K": 6.7e-16}, "its_activation_energy_near_300_K_eV": 0.0}}, "agreement_between_methods": {"the_level_lies": {"in the gap's lower half": "HSE06, DD-r²SCAN, HISS and r²SCAN"}, "the_lower_barrier_on_the_curves_is": {"the hole's": "HSE06, DD-r²SCAN, HISS and r²SCAN"}, "the_electron's_capture_is": {"inverted": "HSE06, DD-r²SCAN, HISS and r²SCAN"}, "the_hole's_capture_is": {"inverted": "HSE06, DD-r²SCAN, HISS and r²SCAN"}, "range_of_λ_among_the_hybrids_as_percent_of_its_mean": 10}, "atoms_in_HSE06": {"orbital_that_takes_the_carrier": "By Löwdin's projections at x = 0.5 and one k-point, which can make like atoms differ, it has 48% on C1 (mostly p) and 7% on C2 (mostly p), and 4% on the half of the atoms that is furthest from the defect.", "bonds_and_near_distances_that_change_most_Å_from_+1_to_0": ["Si3–C1 2.523 → 2.322", "Si4–C1 2.525 → 2.324", "Si2–C1 2.394 → 2.195", "C2–Mg1 2.869 → 2.683", "C6–Mg1 2.112 → 2.260", "C2–C1 1.516 → 1.609"], "columns": "atom | place at x = 0, in Å from the defect's middle | move to x = 1, in Å | moments at x = 0 and 1, in μB | Bader charges likewise", "nearest_atoms": ["C1 | -0.54 -0.31 0.72 | -0.18 -0.10 0.03 | 0.42 0.00 | -0.33 -0.60", "Mg1 | 0.54 0.31 -0.72 | 0.00 0.00 0.19 | 0.03 0.00 | 1.64 1.64", "C3 | -1.38 0.82 -0.15 | -0.04 0.05 -0.06 | 0.04 0.00 | -2.10 -2.25", "C4 | 0.02 -1.61 -0.15 | 0.02 -0.06 -0.06 | 0.04 0.00 | -2.10 -2.25", "C5 | 2.16 1.25 -0.53 | 0.00 0.00 0.01 | 0.00 0.00 | -2.90 -2.91", "C6 | 0.21 0.12 -2.80 | 0.00 0.00 0.04 | 0.00 0.00 | -2.85 -2.85", "Si1 | 1.97 1.14 -2.35 | -0.05 -0.03 0.03 | 0.00 0.00 | 2.82 2.84", "Si2 | -1.47 -0.85 2.86 | 0.03 0.01 -0.08 | 0.06 0.00 | 2.85 2.88", "Si3 | -3.01 0.03 0.35 | 0.05 -0.01 0.01 | 0.04 0.00 | 2.88 2.90", "Si4 | -1.48 -2.62 0.35 | 0.01 0.04 0.01 | 0.04 0.00 | 2.88 2.90"]}, "curves_in_HSE06": {"columns": "x | Q in u½Å | the cell's energy in eV above its own minimum, of Mg_Si–C_i(+1) | of Mg_Si–C_i(0). Brackets mark a point that the curve leaves out, as one charge's electrons are changing their state there or before it, and a dash one that wasn't obtained.", "points": ["-1.93 | -2.88 | 2.626 | (4.114)", "-1.45 | -2.16 | 1.421 | 2.845", "-0.96 | -1.43 | 0.606 | 1.865", "-0.46 | -0.69 | 0.138 | 1.100", "0.00 | 0.00 | 0.000 | 0.557", "0.25 | 0.37 | 0.041 | 0.329", "0.50 | 0.75 | 0.166 | 0.153", "0.75 | 1.12 | 0.373 | 0.040", "1.00 | 1.49 | 0.660 | 0.000", "1.47 | 2.19 | (1.306) | 0.161", "1.90 | 2.83 | – | 0.616", "2.34 | 3.48 | – | 1.407", "2.79 | 4.16 | – | 2.599"]}, "host_crystal": {"primitive_cell_Å": ["3.0779 0.0000 0.0000", "-1.5390 2.6655 0.0000", "0.0000 0.0000 10.0772"], "supercell_matrix": [[0, 4, 0], [2, -1, -1], [-5, -2, 0]], "nearest_image_Å": 12.3, "means_over_directions_in_r²SCAN": {"optical_permittivity": 6.64, "static_permittivity": 10.0, "mean_longitudinal_optical_phonon_meV": 121}, "masses_of_one_band_and_valley_in_HSE06": {"electron": {"density_of_states": 0.35, "harmonic_mean": 0.34}, "hole": {"density_of_states": 1.6, "harmonic_mean": 0.68}}}, "notes_on_the_results": {"notes_with_values_in_HSE06_unless_they_name_another_method": ["In Mg_Si–C_i(+1), Mg has left its site.", "This Mg_Si–C_i(0) lies 0.23 eV above the lowest that was found at that charge, and so is metastable. The level between the two charges' lowest states is at 0.93 eV from the valence band's edge."]}, "run_times": ["HSE06 relaxation and search for lower electronic states in our DFT code, 4 runs (161 atoms): 23 to 35 s each on one H100.", "HSE06 in our DFT code: both charges' relaxations, the points of both curves, and the searches for lower electronic states (161 atoms): 153 s on one H100.", "HSE06 relaxation of the perfect supercell, and band edges in the primitive cell, in our DFT code (160 atoms): 12 s on one H200.", "HSE06 electron–phonon couplings with the band edges in our DFT code (161 atoms): 120 s on one H100.", "DD-r²SCAN in our DFT code: both charges' relaxations, the points of both curves, and the searches for lower electronic states (161 atoms): 177 s on one H100.", "DD-r²SCAN relaxation of the perfect supercell, and band edges in the primitive cell, in our DFT code (160 atoms): 15 s on one H100.", "HISS in our DFT code: both charges' relaxations, the points of both curves, and the searches for lower electronic states (161 atoms): 225 s on one H100.", "HISS relaxation of the perfect supercell, and band edges in the primitive cell, in our DFT code (160 atoms): 33 s on one H200.", "r²SCAN in our DFT code: both charges' relaxations, the points of both curves, and the searches for lower electronic states (161 atoms): 776 s on 32 vCPUs (AMD EPYC 9755).", "r²SCAN relaxation of the perfect supercell, and band edges in the primitive cell, in our DFT code (160 atoms): 17 s on 32 vCPUs (AMD EPYC)."]}